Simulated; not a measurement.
{"formula": "CaZnPBr", "space_group": "R-3m", "property": "spin–orbit splittings at the band edges", "method": {"name": "r²SCAN with spin–orbit coupling", "program": "dft", "known_error": "In our tests on 11 semiconductors with no atom heavier than tellurium, r²SCAN's split-off energies were typically 5% under the measured ones (in Carrier and Wei, arXiv:cond-mat/0403409), while its gaps are usually too narrow, and its spin splittings have had only one test against measurement (Sakano et al., arXiv:1205.3005)."}, "notes": ["The bands, and so the gap, were made self-consistent with spin–orbit coupling, with no atom moved.", "The crystal has an inversion, which with time reversal keeps every level twofold, so no band's spins are split.", "Coordinates of k are in the reciprocal axes of the conventional cell.", "The remaining notes are on the crystal's structure and ground state.", "The gap in r²SCAN+rVV10 is typically 20 to 30% too narrow, by our tests."], "values": {"r²SCAN_gap_without_the_coupling_eV": 1.66, "r²SCAN_gap_with_the_coupling_eV": 1.64, "valence_top_at": "Γ", "conduction_bottom_at": "zone-boundary point k = (0, 0, 1.5)", "valence_spin_splitting_meV": 0, "valence_spin_splitting_coefficient_α_eV_Å": 0, "conduction_spin_splitting_meV": 0, "conduction_spin_splitting_coefficient_α_eV_Å": 0}, "structure": {"cell": {"a": 4.045, "c": 39.667}, "sites": [["Ca", "6c", 0, 0, 0.0853], ["Zn", "6c", 0, 0, 0.3107], ["P", "6c", 0, 0, 0.3737], ["Br", "6c", 0, 0, 0.2067]], "relaxed_in": "r²SCAN+rVV10", "starting_structure": "a calculated one from the Alexandria database"}, "ground_state": {"method": "r²SCAN+rVV10", "program": "dft", "energy_above_hull_meV_per_atom": 13, "magnetic_order": "none"}, "notes_on_the_results": {"notes": ["Without the coupling, neither edge is a threefold level that lies clear of the other bands, so no split-off energy is given."]}, "run_times": {"this_property": ["r²SCAN single point, 2 runs (8 atoms): 4 s (64 k-points) and 7 s (256 k-points) on 4 vCPUs (Intel Xeon).", "r²SCAN single point with band energies, 2 runs (8 atoms, 64 k-points): 6 s (bands at 6 k-points) and 14 s (bands at 48 k-points) on 4 vCPUs (Intel Xeon).", "r²SCAN+SOC single point with band energies (8 atoms, 64 k-points, with a search for the band edges over many further k-points): 7 s on 16 vCPUs (Intel Xeon).", "Together these used 3.9 vCPU-minutes."]}}